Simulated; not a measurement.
{"formula": "Nb3Au", "space_group": "Pm-3n", "property": "relaxed structure and ground state", "method": {"name": "RPBE", "program": "dft", "in_general": "The crystal is relaxed with density functional theory in a plane-wave PAW code, using RPBE, a GGA functional, with spin. DFT starts from a learned potential's guess (PET-MAD or PET-OMat) where that lies near the starting structure, and from the starting structure too where the guess goes far. A few collinear magnetic orders are tried wherever a moment survives, and the relaxation keeps the starting symmetry unless such an order lowers it. All this is at 0 K, for perfectly ordered crystals, without zero-point energy, spin–orbit coupling, a Hubbard U or long-range dispersion forces."}, "structure": {"cell": {"a": 5.266}, "sites": [["Nb", "6c", 0.25, 0, 0.5], ["Au", "2a", 0, 0, 0]], "relaxed_in": "RPBE", "starting_structure": "a measured one from the Crystallography Open Database", "before_relaxation": {"space_group": "Pm-3n", "cell": {"a": 5.208}, "sites": [["Nb", "6c", 0.25, 0, 0.5], ["Au", "2a", 0, 0, 0]]}}, "values": {"volume_Å3_per_atom": 18.26, "density_g_per_cm3": 10.82, "formation_energy_eV_per_atom": -0.097, "band_gap_eV": 0.0, "magnetic_order": "none"}, "measured": ["Measured at an unlisted temperature: a = 5.208 Å (Flükiger et al., Physics Letters A, 1969; COD 1510254). The relaxed volume is 3.4% larger."], "notes_on_the_results": {"notes": ["Relaxed Nb₃Au: space group Pm-3n, 8 atoms in the primitive cell, 18.26 Å³ per atom, 10.82 g/cm³", "Neighbours: Nb has 10 Nb (2 at 2.63 and 8 at 3.22 Å) and 4 Au at 2.94 Å. Au has 12 Nb at 2.94 Å [icosahedron].", "Formation energy: −0.097 eV per atom, from bcc Nb (space group Im-3m) and fcc Au (space group Fm-3m).", "Magnetism: no moments. No lower state came from starting with parallel or opposed spins. The first, coarse run had moments, which died in the relaxation.", "Band gap (RPBE): none, so it is a metal. The density of states at the Fermi level, averaged over about 0.1 eV, is 1.81 per eV per atom."]}, "run_times": {"this_calculation": ["RPBE single point, 11 runs: from 5 s (8 atoms, 256 k-points, light settings) to 36 s (16 atoms, 128 k-points, spin-polarised, light settings) on 4 vCPUs (Intel Xeon), summing to 2.7 min.", "RPBE relaxation, 2 runs (8 atoms, 256 k-points, spin-polarised, 5 steps): 17 to 18 s each on 4 vCPUs (Intel Xeon).", "RPBE single point with band energies (8 atoms, 500 k-points, bands at 78 k-points): 14 s on 4 vCPUs (Intel Xeon).", "Together these used 14 vCPU-minutes."]}}